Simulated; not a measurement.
{"formula": "CsMgTiF6", "space_group": "Imma", "property": "relaxed structure and formation energy", "method": {"name": "r²SCAN+U (U = 1.4 eV on Ti)", "program": "dft", "known_error": "On oxides and halides with a U in our tests, it missed measured formation enthalpies by 0.03 eV per atom and volumes by 1% on average. Its competing phases and elements may have used any of our builds. Put on one zero, their energies agreed within 0.13 meV per atom in nine of ten, but about one magnetic run in fifty ended in another state."}, "notes": ["A learned potential took the relaxation's first steps, and DFT finished it. No distortion of lower symmetry was looked for, except any that an order of spins or orbitals brings, so the crystal may be unstable against one.", "The hull is built from a list of measured and predicted phases of these elements, in the same method. Most of those were relaxed by a learned potential and then loosely by DFT, which in a few left the potential's cell as it was.", "The energies of the metals with a U, and of O₂, F₂ and Cl₂, each have a shift that is fitted to measured formation enthalpies.", "In our tests on fluorides of Cr and Co, the method favoured the metal's higher valence by about 0.2 eV per metal atom, which bears on the energy above the hull.", "A label such as F1 counts that element's sites, in the structure's order.", "The formation energy is relative to bcc Cs, hcp Mg, Ti's fitted energy and F₂'s fitted energy.", "Our list of phases has no other structure of this formula, so none was compared.", "In our tests on five chlorides and bromides, the gap in r²SCAN with a U was up to 1.5 eV too narrow. We have tested no fluoride, whose gap may be several eV too narrow.", "r²SCAN+U can choose the wrong magnetic order, or give one to a crystal that really has none.", "A U can give moments to a compound with one d electron that really has none, as it does the metal SrVO₃, and VO₂, whose ions really pair."], "caution": "Some of these results are doubtful; see the notes after them.", "structure": {"cell": {"a": 7.35, "b": 7.438, "c": 10.355}, "sites": [["Cs", "4e", 0, 0.25, 0.6085], ["Mg", "4c", 0.25, 0.25, 0.25], ["Ti", "4a", 0, 0, 0], ["F", "4e", 0, 0.25, 0.3101], ["F", "4e", 0, 0.25, 0.9231], ["F", "16j", 0.1962, 0.0589, 0.1201]], "relaxed_in": "r²SCAN+U (U = 1.4 eV on Ti)", "before_relaxation": {"source": "a calculated one from the Alexandria database", "space_group": "Imma", "cell": {"a": 7.395, "b": 7.591, "c": 10.563}, "sites": [["Cs", "4e", 0, 0.25, 0.6104], ["Mg", "4c", 0.25, 0.25, 0.25], ["Ti", "4a", 0, 0, 0], ["F", "4e", 0, 0.25, 0.3144], ["F", "4e", 0, 0.25, 0.9364], ["F", "16j", 0.1919, 0.0566, 0.1229]]}}, "values": {"formation_energy_eV_per_atom": -3.661, "energy_above_hull_meV_per_atom": 0, "band_gap_eV": 1.96, "gap_is_direct": false, "least_direct_gap_eV": 1.97, "density_g_per_cm3": 3.74, "volume_Å3_per_atom": 15.73, "magnetic_order": "ferromagnetic", "kind_of_order_is_decided_in_this_method": false, "net_moment_μB_per_formula_unit": 1.0, "dimensions_of_bonding": 3, "is_polar": false, "nearest_neighbours_Å": {"Mg–F": 1.94, "Ti–F": 1.95, "Cs–F": 3.09}, "neighbours": {"Cs": "12 F at 3.09 to 3.69 Å [6 more F at 3.81 to 3.91 Å]", "Mg": "6 F (2 at 1.94 and 4 at 2.00 Å) [MgF₆ octahedron]", "Ti": "6 F (4 at 1.95 and 2 at 2.02 Å) [TiF₆ octahedron, angles 85 to 95°]", "F1": "2 Mg at 1.94 Å (143° apart) and 1 Cs at 3.09 Å", "F2": "2 Ti at 2.02 Å (134° apart) and 3 Cs (1 at 3.26 and 2 at 3.69 Å)", "F3": "1 Ti at 1.95 Å, 1 Mg at 2.00 Å and 2 Cs at 3.21 and 3.55 Å"}, "shortest_distances_of_other_pairs_Å": {"Mg–Mg": 3.68, "Mg–Ti": 3.68, "Ti–Ti": 3.72}, "lowest_mixture_of_other_formulas": [{"formula": "CsTiF4", "space_group": "P4/nmm", "share_of_atoms": 0.667, "formation_energy_eV_per_atom": -3.555, "structure_is_from": "the Materials Project"}, {"formula": "MgF2", "space_group": "P4_2/mnm", "share_of_atoms": 0.333, "formation_energy_eV_per_atom": -3.849, "structure_is_from": "the Materials Project"}], "energy_above_that_mixture_meV_per_atom": -8}, "notes_on_the_results": {"notes": ["Through its 6 F, Mg shares corners with 2 Mg (Mg–F–Mg 143°) and 4 Ti. Through its 6 F, Ti shares corners with 4 Mg and 2 Ti (Ti–F–Ti 134°). That count leaves out Cs.", "The magnetic order is undecided, since the lowest states are too close to rank with confidence.", "Occupations of the d shells' natural orbitals, out of 1 for each spin, with U = 1.4 eV on Ti: Ti, majority 0.99, 0.20, 0.17, 0.10, 0.09 and minority 0.18, 0.16, 0.09 × 2, 0.06.", "The electrons with a U may settle in several states, and this is the lowest that a search found in this cell.", "The band gap is indirect, from a point near k = (0, 0.67, 0) to the zone-boundary point k = (0, 0, 1). At their nearest, the two edges' k-points lie 0.28 Å⁻¹ apart. Both edges of the gap belong to the majority spin. The least direct gap within one spin lies at the zone-boundary point k = (0, 0, 1). Here k is in the reciprocal axes of the conventional cell."]}, "run_times": {"relaxation_and_ground_state": ["The learned potential PET-MAD, first guess at the structure, which DFT may not use (18 atoms): 12 s on 4 vCPUs (Intel Xeon).", "r²SCAN+U single point (18 atoms, 45 k-points, spin-polarised): 55 s on 4 vCPUs (Intel Xeon).", "r²SCAN+U search for the lowest filling of the orbitals, 2 runs (18 atoms, 2×2×2 k-mesh, spin-polarised, light settings): 22 s to 3.4 min each on 4 vCPUs (Intel Xeon).", "r²SCAN+U single point, 10 runs: from 10 s (18 atoms, 3×3×3 k-mesh, light settings) to 54 s (36 atoms, 16 k-points, spin-polarised, light settings) on 4 vCPUs (Intel Xeon), summing to 5.2 min.", "r²SCAN+U single point, 10 runs (spin-polarised): from 8 s (18 atoms, 5×5×5 k-mesh) to 2.1 min (72 atoms, 48 k-points) on 16 vCPUs, summing to 6.0 min.", "r²SCAN+U relaxation (18 atoms, 45 k-points, spin-polarised, 6 steps): 14 s on 16 vCPUs (Intel Xeon).", "r²SCAN+U single point with band energies, 2 runs (18 atoms, 192 k-points, spin-polarised): 15 s (bands at 54 k-points) and 22 s (bands at 18 k-points) on 16 vCPUs.", "Together these used 2.5 vCPU-hours."]}}